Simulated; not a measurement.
{"formula": "LuCoC2", "space_group": "Amm2", "property": "a calculation that gave no result", "of": "the elastic constants, and the bulk, shear and Young's moduli, in a hybrid", "method": {"name": "small strains in a hybrid, starting from the crystal as relaxed in r²SCAN0", "program": "dft", "in_general": "The crystal is strained slightly along each independent direction, in the hybrid that relaxed it and its own magnetic order. Each cell's atoms are relaxed on a coarse k-mesh, and r²SCAN's change of stress on a fine one corrects for that, except in a magnetic or correlated insulator, or where a strain nearly closes r²SCAN's gap. The moduli are Hill's means at 0 K. The DFT code relaxes the crystal and each strained cell's atoms, and gives the stresses. Our own scripts combine them and fit the constants."}, "notes": ["Its times may leave out other runs that it had begun."], "structure": {"cell": {"a": 3.453, "b": 4.413, "c": 6.026}, "sites": [["Lu", "2a", 0, 0, 0], ["Co", "2b", 0.5, 0, 0.4097], ["C", "4e", 0.5, 0.1573, 0.7067]], "relaxed_in": "r²SCAN0", "starting_structure": "a calculated one from the Materials Project"}, "notes_on_the_results": {"notes": ["The electrons did not reach self-consistency."]}, "run_times": {"this_calculation": ["r²SCAN relaxation in a fixed cell for the elastic constants, 14 runs (4 atoms, 8,400 k-points, spin-polarised): from 7.2 min to 48 min (both of those: 7 steps) on 16 vCPUs, summing to 4.3 h.", "r²SCAN0 relaxation in a fixed cell for the elastic constants, with its SCF unconverged, 2 runs (4 atoms, 9×9×9 k-mesh, spin-polarised): 2.5 to 3.0 min each on 16 vCPUs (Intel Xeon).", "Together these used 70 vCPU-hours."]}}